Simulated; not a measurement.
{"series": "H at the O vacancy of amorphous SiO₂ in a stack of amorphous SiO₂ on amorphous InGaZnO₄, by its depth at interface 2, amorphous InGaZnO₄ over amorphous SiO₂", "what_changes": "its depth, and with it the local bonds and strain, which differ from site to site", "about": "These values are gathered from the members' own records, and the series may have further members that aren't given here. A pair of members is compared in the methods that have both. The methods disagree on it if two put it in opposite orders, each by more than any stated margin, and it's otherwise too close to tell if one is within that margin. Signs are counted likewise. A percentage is null where the mean size is within the margin. Agreement between methods doesn't show that they're right.", "quantities": [{"quantity": "the binding energy against the free atoms or radicals, in eV, with the Fermi level at mid-gap in amorphous InGaZnO₄", "methods_and_checks": ["Plane-wave PAW DFT, with waves that fade out about a cutoff of 510 eV and end at 561, the one k-point (¼, ¼, ¼) and 0.01 eV of Gaussian smearing. The meta-GGA r²SCAN and the screened hybrid HSE06 each relaxed all the atoms, at a fixed lattice. The learned potential PET-MAD proposed the forms. Each defect is in its lowest held charge, and a group such as OH is whole unless a note says otherwise. A layer's band edges are calculated apart, in the same functional on a k-mesh, and lined up by the potential at its inner atoms. They are the bulk material's, and lack a thin layer's confinement, though a monolayer's are those of the lone sheet. A crystal's have r²SCAN's shift from spin–orbit coupling, which nothing else has, and a glass's lie in the tails of its bands. Against 10 measured activation energies of H₂'s reaction with dangling bonds and of the H's loss, with zero-point terms, HSE06 was 0.35 eV off on average (16% of their size). That missed our marks, but beat predicting no change between like cases. The others' mean misses were: HISS 0.36 eV (17%), r²SCAN 0.39 eV (18%). At the Si and Ge of a channel, its barriers counted from H₂ in the gas were on average 0.33 eV too low (21%), and its energies to free an H atom 0.48 eV too high (18%). Some of the measured barriers count from H₂ dissolved in the oxide, which could move that first error by 0.1 eV (6%) either way. Those are all in Si, SiGe, SiC or SiO₂, and no other material's, passivant's or step's energy was checked. r²SCAN's anharmonic X–H stretches were on average 2.6% from 12 measured ones, some of them on free surfaces. That failed our check, as it did no better between like cases than predicting no change. Against 10 measured levels of dangling bonds at Si and SiC under SiO₂, HSE06 was 0.58 eV off on average (28% of the gap). That failed our check, as it did no better between like cases than predicting no change. On Si its +1/0 levels were on average 0.31 eV too low (28%), and its 0/−1 levels 0.13 eV too high (12%). On SiC those of a C adatom over a second-layer C, which may not be the measured centre, were 2.01 eV too high (62%). Against 46 measured levels of main-group defects in bulk crystals, placed in the middle of such stacks' channels, HSE06 gave a value for 43, and was 0.13 eV off on average (7% of the gap). That missed our marks, but beat predicting no change between like cases. Against 24 measured levels of transition metals placed likewise, HSE06 was 0.18 eV off on average (13% of the gap). That passed our check. Against 9 measured levels in insulators, which are less surely assigned, HSE06 gave a value for 7, and was 0.54 eV off on average (8% of the insulator's calculated gap), mostly too low. That missed our marks, but beat predicting no change between like cases. Against 36 measured valence offsets at insulators, HSE06 was 0.73 eV off on average (36% of their size), mostly too low. That missed our marks, but beat predicting no change between like cases. HSE06's isotropic hyperfine couplings were a median of 22% from 9 measured ones. That missed our marks, but beat predicting no change between like cases. For amorphous SiO₂ on amorphous InGaZnO₄, the HSE06 barrier for holes from amorphous InGaZnO₄ into amorphous SiO₂, as a mean over its interfaces, is 0.81 eV (51%) under one laboratory's measurement."], "members": [{"member": "at a depth of -0.7 Å (O222, which was bonded to one In, one Si and one Zn)", "note": "At mid-gap HSE06 has the charge +2 when bare, and +3 with the passivant. In HSE06's charge +3 the passivant has left the vacancy's neighbours, and bonds only to O71. That charge's energies and levels are those of the open vacancy with the passivant beside it. This site's other passivants may count from the higher form, so their energies needn't compare with these. Bare: In HSE06's charge +2 the form given has rebonded, so that the defect left the site at which it was made, or spread into the glass. A level to a charge that stayed includes that rearrangement, which needn't be undone when the carrier returns. Bare: In charge +1 the atoms ended in different forms in HSE06 and r²SCAN, so part of their difference is one of structure. With the passivant: In HSE06 charge +3 lies 0.27 eV lower, by its relaxation alone, once the defect has moved to a site nearby, which isn't counted here. With the passivant: In charge +3 the atoms ended in different forms in HSE06 and r²SCAN, so part of their difference is one of structure. With the passivant: In HSE06's charge +3 the stack has rebonded well beyond the defect, and an atom over 5 Å away has moved by over 1 Å. Its energy and levels include that rearrangement.", "HSE06": 3.55, "HISS": 3.78, "r²SCAN": 3.52}, {"member": "at a depth of 0.1 Å (O180, which was bonded to two In and one Si)", "note": "At mid-gap HSE06 has the charge +2 when bare, and +3 with the passivant. In HSE06's charge +3 the passivant has left the vacancy's neighbours, and bonds only to O92. The vacancy has itself moved or spread, so that charge's energies and levels include a rearrangement. In HSE06's charge +2 the passivant has left the vacancy's neighbours, and bonds only to O92. That charge's energies and levels are those of the open vacancy with the passivant beside it. In HSE06's charge +1 the passivant has left the vacancy's neighbours, and bonds only to O90. That charge's energies and levels are those of the open vacancy with the passivant beside it. This site's other passivants may count from the higher form, so their energies needn't compare with these. Bare: In HSE06's charge +2 the form given has rebonded, so that the defect left the site at which it was made, or spread into the glass. A level to a charge that stayed includes that rearrangement, which needn't be undone when the carrier returns. Bare: In r²SCAN charge +2 lies 0.30 eV lower, by its relaxation alone, once the defect has moved in another way, which isn't counted here. Bare: In charge +1 the atoms ended in different forms in HSE06 and r²SCAN, so part of their difference is one of structure. Bare: In HSE06's charge −1 and −2 the stack has rebonded well beyond the defect, and an atom over 5 Å away has moved by over 1 Å. Its energy and levels include that rearrangement. With the passivant: In HSE06 these atoms have left their sites in the clean stack, by up to 2.5 Å: in charge +3, O211 and O217. The energies and levels of such a charge include that rearrangement. With the passivant: In HSE06's charge +3, −1, −2 and −3 the stack has rebonded well beyond the defect, and an atom over 5 Å away has moved by over 1 Å. Its energy and levels include that rearrangement.", "HSE06": 3.34, "HISS": 3.54, "r²SCAN": 3.11}, {"member": "at a depth of 1.5 Å (O99, which was bonded to two Si)", "note": "At mid-gap HSE06 has the charge +2 when bare, and +3 with the passivant. In HSE06's charge +3 the passivant has left the vacancy's neighbours, and bonds only to O71. That charge's energies and levels are those of the open vacancy with the passivant beside it. This site's other passivants may count from the higher form, so their energies needn't compare with these. Bare: In HSE06 these atoms have left their sites in the clean stack, by up to 2.2 Å: in charge +2, In21, O90 and Si154; in charge 0, O90 and O138. The energies and levels of such a charge include that rearrangement. Bare: In HSE06's charge +2 the stack has rebonded well beyond the defect, and an atom over 5 Å away has moved by over 1 Å. Its energy and levels include that rearrangement. Bare: In HSE06 the far atoms' potential fits the model of charge +2 poorly, so its correction is less sure. With the passivant: In HSE06 these atoms have left their sites in the clean stack, by up to 2.3 Å: in charge +3, In21, O90 and Si154. The energies and levels of such a charge include that rearrangement. With the passivant: In HSE06's charge +3 the stack has rebonded well beyond the defect, and an atom over 5 Å away has moved by over 1 Å. Its energy and levels include that rearrangement. With the passivant: In HSE06 the far atoms' potential fits the model of charge +3 poorly, so its correction is less sure.", "HSE06": 4.34, "HISS": 4.47, "r²SCAN": 4.02}, {"member": "at a depth of 5.6 Å (O96, which was bonded to two Si)", "note": "At mid-gap HSE06 has the charge +2 when bare, and +1 with the passivant. In HSE06's charge +3 the passivant has left the vacancy's neighbours, and bonds only to O112. That charge's energies and levels are those of the open vacancy with the passivant beside it. In HSE06's charge +2 the passivant has left the vacancy's neighbours, and bonds only to O112. That charge's energies and levels are those of the open vacancy with the passivant beside it.", "HSE06": 1.73, "HISS": 1.75, "r²SCAN": 2.35}], "agreement": {"margin": 0.05, "all methods": {"on_each_member's_sign": {"agree": 4, "disagree": 0}, "on_each_pair's_order": {"agree": 6, "disagree": 0}}, "HISS against HSE06": {"on_each_member's_sign": {"agree": 4, "disagree": 0}, "on_each_pair's_order": {"agree": 6, "disagree": 0}, "mean_difference": 0.145, "mean_absolute_difference_as_percent_of_the_mean_size": 4.5, "mean_absolute_difference_in_changes_between_members_as_percent_of_their_mean_size": 8.7}, "r²SCAN against HSE06": {"on_each_member's_sign": {"agree": 4, "disagree": 0}, "on_each_pair's_order": {"agree": 6, "disagree": 0}, "mean_difference": 0.01, "mean_absolute_difference_as_percent_of_the_mean_size": 9.3, "mean_absolute_difference_in_changes_between_members_as_percent_of_their_mean_size": 37.6}}}, {"quantity": "the energy that passivation takes up, in eV, with atoms exchanged with their elements and the Fermi level at mid-gap in amorphous InGaZnO₄", "methods_and_checks": ["Plane-wave PAW DFT, with waves that fade out about a cutoff of 510 eV and end at 561, the one k-point (¼, ¼, ¼) and 0.01 eV of Gaussian smearing. The meta-GGA r²SCAN and the screened hybrid HSE06 each relaxed all the atoms, at a fixed lattice. The learned potential PET-MAD proposed the forms. Each defect is in its lowest held charge, and a group such as OH is whole unless a note says otherwise. A layer's band edges are calculated apart, in the same functional on a k-mesh, and lined up by the potential at its inner atoms. They are the bulk material's, and lack a thin layer's confinement, though a monolayer's are those of the lone sheet. A crystal's have r²SCAN's shift from spin–orbit coupling, which nothing else has, and a glass's lie in the tails of its bands. Against 10 measured activation energies of H₂'s reaction with dangling bonds and of the H's loss, with zero-point terms, HSE06 was 0.35 eV off on average (16% of their size). That missed our marks, but beat predicting no change between like cases. The others' mean misses were: HISS 0.36 eV (17%), r²SCAN 0.39 eV (18%). At the Si and Ge of a channel, its barriers counted from H₂ in the gas were on average 0.33 eV too low (21%), and its energies to free an H atom 0.48 eV too high (18%). Some of the measured barriers count from H₂ dissolved in the oxide, which could move that first error by 0.1 eV (6%) either way. Those are all in Si, SiGe, SiC or SiO₂, and no other material's, passivant's or step's energy was checked. r²SCAN's anharmonic X–H stretches were on average 2.6% from 12 measured ones, some of them on free surfaces. That failed our check, as it did no better between like cases than predicting no change. Against 10 measured levels of dangling bonds at Si and SiC under SiO₂, HSE06 was 0.58 eV off on average (28% of the gap). That failed our check, as it did no better between like cases than predicting no change. On Si its +1/0 levels were on average 0.31 eV too low (28%), and its 0/−1 levels 0.13 eV too high (12%). On SiC those of a C adatom over a second-layer C, which may not be the measured centre, were 2.01 eV too high (62%). Against 46 measured levels of main-group defects in bulk crystals, placed in the middle of such stacks' channels, HSE06 gave a value for 43, and was 0.13 eV off on average (7% of the gap). That missed our marks, but beat predicting no change between like cases. Against 24 measured levels of transition metals placed likewise, HSE06 was 0.18 eV off on average (13% of the gap). That passed our check. Against 9 measured levels in insulators, which are less surely assigned, HSE06 gave a value for 7, and was 0.54 eV off on average (8% of the insulator's calculated gap), mostly too low. That missed our marks, but beat predicting no change between like cases. Against 36 measured valence offsets at insulators, HSE06 was 0.73 eV off on average (36% of their size), mostly too low. That missed our marks, but beat predicting no change between like cases. HSE06's isotropic hyperfine couplings were a median of 22% from 9 measured ones. That missed our marks, but beat predicting no change between like cases. For amorphous SiO₂ on amorphous InGaZnO₄, the HSE06 barrier for holes from amorphous InGaZnO₄ into amorphous SiO₂, as a mean over its interfaces, is 0.81 eV (51%) under one laboratory's measurement."], "members": [{"member": "at a depth of -0.7 Å (O222, which was bonded to one In, one Si and one Zn)", "note": "At mid-gap HSE06 has the charge +2 when bare, and +3 with the passivant. In HSE06's charge +3 the passivant has left the vacancy's neighbours, and bonds only to O71. That charge's energies and levels are those of the open vacancy with the passivant beside it. This site's other passivants may count from the higher form, so their energies needn't compare with these. Bare: In HSE06's charge +2 the form given has rebonded, so that the defect left the site at which it was made, or spread into the glass. A level to a charge that stayed includes that rearrangement, which needn't be undone when the carrier returns. Bare: In charge +1 the atoms ended in different forms in HSE06 and r²SCAN, so part of their difference is one of structure. With the passivant: In HSE06 charge +3 lies 0.27 eV lower, by its relaxation alone, once the defect has moved to a site nearby, which isn't counted here. With the passivant: In charge +3 the atoms ended in different forms in HSE06 and r²SCAN, so part of their difference is one of structure. With the passivant: In HSE06's charge +3 the stack has rebonded well beyond the defect, and an atom over 5 Å away has moved by over 1 Å. Its energy and levels include that rearrangement.", "HSE06": -1.28, "HISS": -1.52, "r²SCAN": -1.19}, {"member": "at a depth of 0.1 Å (O180, which was bonded to two In and one Si)", "note": "At mid-gap HSE06 has the charge +2 when bare, and +3 with the passivant. In HSE06's charge +3 the passivant has left the vacancy's neighbours, and bonds only to O92. The vacancy has itself moved or spread, so that charge's energies and levels include a rearrangement. In HSE06's charge +2 the passivant has left the vacancy's neighbours, and bonds only to O92. That charge's energies and levels are those of the open vacancy with the passivant beside it. In HSE06's charge +1 the passivant has left the vacancy's neighbours, and bonds only to O90. That charge's energies and levels are those of the open vacancy with the passivant beside it. This site's other passivants may count from the higher form, so their energies needn't compare with these. Bare: In HSE06's charge +2 the form given has rebonded, so that the defect left the site at which it was made, or spread into the glass. A level to a charge that stayed includes that rearrangement, which needn't be undone when the carrier returns. Bare: In r²SCAN charge +2 lies 0.30 eV lower, by its relaxation alone, once the defect has moved in another way, which isn't counted here. Bare: In charge +1 the atoms ended in different forms in HSE06 and r²SCAN, so part of their difference is one of structure. Bare: In HSE06's charge −1 and −2 the stack has rebonded well beyond the defect, and an atom over 5 Å away has moved by over 1 Å. Its energy and levels include that rearrangement. With the passivant: In HSE06 these atoms have left their sites in the clean stack, by up to 2.5 Å: in charge +3, O211 and O217. The energies and levels of such a charge include that rearrangement. With the passivant: In HSE06's charge +3, −1, −2 and −3 the stack has rebonded well beyond the defect, and an atom over 5 Å away has moved by over 1 Å. Its energy and levels include that rearrangement.", "HSE06": -1.08, "HISS": -1.27, "r²SCAN": -0.78}, {"member": "at a depth of 1.5 Å (O99, which was bonded to two Si)", "note": "At mid-gap HSE06 has the charge +2 when bare, and +3 with the passivant. In HSE06's charge +3 the passivant has left the vacancy's neighbours, and bonds only to O71. That charge's energies and levels are those of the open vacancy with the passivant beside it. This site's other passivants may count from the higher form, so their energies needn't compare with these. Bare: In HSE06 these atoms have left their sites in the clean stack, by up to 2.2 Å: in charge +2, In21, O90 and Si154; in charge 0, O90 and O138. The energies and levels of such a charge include that rearrangement. Bare: In HSE06's charge +2 the stack has rebonded well beyond the defect, and an atom over 5 Å away has moved by over 1 Å. Its energy and levels include that rearrangement. Bare: In HSE06 the far atoms' potential fits the model of charge +2 poorly, so its correction is less sure. With the passivant: In HSE06 these atoms have left their sites in the clean stack, by up to 2.3 Å: in charge +3, In21, O90 and Si154. The energies and levels of such a charge include that rearrangement. With the passivant: In HSE06's charge +3 the stack has rebonded well beyond the defect, and an atom over 5 Å away has moved by over 1 Å. Its energy and levels include that rearrangement. With the passivant: In HSE06 the far atoms' potential fits the model of charge +3 poorly, so its correction is less sure."}, {"member": "at a depth of 5.6 Å (O96, which was bonded to two Si)", "note": "At mid-gap HSE06 has the charge +2 when bare, and +1 with the passivant. In HSE06's charge +3 the passivant has left the vacancy's neighbours, and bonds only to O112. That charge's energies and levels are those of the open vacancy with the passivant beside it. In HSE06's charge +2 the passivant has left the vacancy's neighbours, and bonds only to O112. That charge's energies and levels are those of the open vacancy with the passivant beside it.", "HSE06": 0.54, "HISS": 0.51, "r²SCAN": -0.02}]}, {"quantity": "the level +3/+1 with the passivant, in eV over the valence edge of amorphous InGaZnO₄", "methods_and_checks": ["Plane-wave PAW DFT, with waves that fade out about a cutoff of 510 eV and end at 561, the one k-point (¼, ¼, ¼) and 0.01 eV of Gaussian smearing. The meta-GGA r²SCAN and the screened hybrid HSE06 each relaxed all the atoms, at a fixed lattice. The learned potential PET-MAD proposed the forms. Each defect is in its lowest held charge, and a group such as OH is whole unless a note says otherwise. A layer's band edges are calculated apart, in the same functional on a k-mesh, and lined up by the potential at its inner atoms. They are the bulk material's, and lack a thin layer's confinement, though a monolayer's are those of the lone sheet. A crystal's have r²SCAN's shift from spin–orbit coupling, which nothing else has, and a glass's lie in the tails of its bands. Against 10 measured activation energies of H₂'s reaction with dangling bonds and of the H's loss, with zero-point terms, HSE06 was 0.35 eV off on average (16% of their size). That missed our marks, but beat predicting no change between like cases. The others' mean misses were: HISS 0.36 eV (17%), r²SCAN 0.39 eV (18%). At the Si and Ge of a channel, its barriers counted from H₂ in the gas were on average 0.33 eV too low (21%), and its energies to free an H atom 0.48 eV too high (18%). Some of the measured barriers count from H₂ dissolved in the oxide, which could move that first error by 0.1 eV (6%) either way. Those are all in Si, SiGe, SiC or SiO₂, and no other material's, passivant's or step's energy was checked. r²SCAN's anharmonic X–H stretches were on average 2.6% from 12 measured ones, some of them on free surfaces. That failed our check, as it did no better between like cases than predicting no change. Against 10 measured levels of dangling bonds at Si and SiC under SiO₂, HSE06 was 0.58 eV off on average (28% of the gap). That failed our check, as it did no better between like cases than predicting no change. On Si its +1/0 levels were on average 0.31 eV too low (28%), and its 0/−1 levels 0.13 eV too high (12%). On SiC those of a C adatom over a second-layer C, which may not be the measured centre, were 2.01 eV too high (62%). Against 46 measured levels of main-group defects in bulk crystals, placed in the middle of such stacks' channels, HSE06 gave a value for 43, and was 0.13 eV off on average (7% of the gap). That missed our marks, but beat predicting no change between like cases. Against 24 measured levels of transition metals placed likewise, HSE06 was 0.18 eV off on average (13% of the gap). That passed our check. Against 9 measured levels in insulators, which are less surely assigned, HSE06 gave a value for 7, and was 0.54 eV off on average (8% of the insulator's calculated gap), mostly too low. That missed our marks, but beat predicting no change between like cases. Against 36 measured valence offsets at insulators, HSE06 was 0.73 eV off on average (36% of their size), mostly too low. That missed our marks, but beat predicting no change between like cases. HSE06's isotropic hyperfine couplings were a median of 22% from 9 measured ones. That missed our marks, but beat predicting no change between like cases. For amorphous SiO₂ on amorphous InGaZnO₄, the HSE06 barrier for holes from amorphous InGaZnO₄ into amorphous SiO₂, as a mean over its interfaces, is 0.81 eV (51%) under one laboratory's measurement."], "members": [{"member": "at a depth of -0.7 Å (O222, which was bonded to one In, one Si and one Zn)", "note": "In HSE06's charge +3 the passivant has left the vacancy's neighbours, and bonds only to O71. That charge's energies and levels are those of the open vacancy with the passivant beside it. This site's other passivants may count from the higher form, so their energies needn't compare with these. Bare: In HSE06's charge +2 the form given has rebonded, so that the defect left the site at which it was made, or spread into the glass. A level to a charge that stayed includes that rearrangement, which needn't be undone when the carrier returns. Bare: In charge +1 the atoms ended in different forms in HSE06 and r²SCAN, so part of their difference is one of structure. With the passivant: In HSE06 charge +3 lies 0.27 eV lower, by its relaxation alone, once the defect has moved to a site nearby, which isn't counted here. With the passivant: In charge +3 the atoms ended in different forms in HSE06 and r²SCAN, so part of their difference is one of structure. With the passivant: In HSE06's charge +3 the stack has rebonded well beyond the defect, and an atom over 5 Å away has moved by over 1 Å. Its energy and levels include that rearrangement.", "r²SCAN": 1.83}, {"member": "at a depth of 0.1 Å (O180, which was bonded to two In and one Si)", "note": "In HSE06's charge +3 the passivant has left the vacancy's neighbours, and bonds only to O92. The vacancy has itself moved or spread, so that charge's energies and levels include a rearrangement. In HSE06's charge +2 the passivant has left the vacancy's neighbours, and bonds only to O92. That charge's energies and levels are those of the open vacancy with the passivant beside it. In HSE06's charge +1 the passivant has left the vacancy's neighbours, and bonds only to O90. That charge's energies and levels are those of the open vacancy with the passivant beside it. This site's other passivants may count from the higher form, so their energies needn't compare with these. Bare: In HSE06's charge +2 the form given has rebonded, so that the defect left the site at which it was made, or spread into the glass. A level to a charge that stayed includes that rearrangement, which needn't be undone when the carrier returns. Bare: In r²SCAN charge +2 lies 0.30 eV lower, by its relaxation alone, once the defect has moved in another way, which isn't counted here. Bare: In charge +1 the atoms ended in different forms in HSE06 and r²SCAN, so part of their difference is one of structure. Bare: In HSE06's charge −1 and −2 the stack has rebonded well beyond the defect, and an atom over 5 Å away has moved by over 1 Å. Its energy and levels include that rearrangement. With the passivant: In HSE06 these atoms have left their sites in the clean stack, by up to 2.5 Å: in charge +3, O211 and O217. The energies and levels of such a charge include that rearrangement. With the passivant: In HSE06's charge +3, −1, −2 and −3 the stack has rebonded well beyond the defect, and an atom over 5 Å away has moved by over 1 Å. Its energy and levels include that rearrangement.", "HSE06": 2.32, "HISS": 3.03, "TASK": 1.26, "r²SCAN": 1.43}, {"member": "at a depth of 1.5 Å (O99, which was bonded to two Si)", "note": "In HSE06's charge +3 the passivant has left the vacancy's neighbours, and bonds only to O71. That charge's energies and levels are those of the open vacancy with the passivant beside it. This site's other passivants may count from the higher form, so their energies needn't compare with these. Bare: In HSE06 these atoms have left their sites in the clean stack, by up to 2.2 Å: in charge +2, In21, O90 and Si154; in charge 0, O90 and O138. The energies and levels of such a charge include that rearrangement. Bare: In HSE06's charge +2 the stack has rebonded well beyond the defect, and an atom over 5 Å away has moved by over 1 Å. Its energy and levels include that rearrangement. Bare: In HSE06 the far atoms' potential fits the model of charge +2 poorly, so its correction is less sure. With the passivant: In HSE06 these atoms have left their sites in the clean stack, by up to 2.3 Å: in charge +3, In21, O90 and Si154. The energies and levels of such a charge include that rearrangement. With the passivant: In HSE06's charge +3 the stack has rebonded well beyond the defect, and an atom over 5 Å away has moved by over 1 Å. Its energy and levels include that rearrangement. With the passivant: In HSE06 the far atoms' potential fits the model of charge +3 poorly, so its correction is less sure.", "HSE06": 3.56, "HISS": 4.14, "TASK": 2.43, "r²SCAN": 2.61}, {"member": "at a depth of 5.6 Å (O96, which was bonded to two Si)", "note": "In HSE06's charge +3 the passivant has left the vacancy's neighbours, and bonds only to O112. That charge's energies and levels are those of the open vacancy with the passivant beside it. In HSE06's charge +2 the passivant has left the vacancy's neighbours, and bonds only to O112. That charge's energies and levels are those of the open vacancy with the passivant beside it.", "HSE06": 1.31, "HISS": 1.9, "TASK": 0.19, "r²SCAN": 0.3}]}, {"quantity": "the level +3/+2 with the passivant, in eV over the valence edge of amorphous InGaZnO₄", "methods_and_checks": ["Plane-wave PAW DFT, with waves that fade out about a cutoff of 510 eV and end at 561, the one k-point (¼, ¼, ¼) and 0.01 eV of Gaussian smearing. The meta-GGA r²SCAN and the screened hybrid HSE06 each relaxed all the atoms, at a fixed lattice. The learned potential PET-MAD proposed the forms. Each defect is in its lowest held charge, and a group such as OH is whole unless a note says otherwise. A layer's band edges are calculated apart, in the same functional on a k-mesh, and lined up by the potential at its inner atoms. They are the bulk material's, and lack a thin layer's confinement, though a monolayer's are those of the lone sheet. A crystal's have r²SCAN's shift from spin–orbit coupling, which nothing else has, and a glass's lie in the tails of its bands. Against 10 measured activation energies of H₂'s reaction with dangling bonds and of the H's loss, with zero-point terms, HSE06 was 0.35 eV off on average (16% of their size). That missed our marks, but beat predicting no change between like cases. The others' mean misses were: HISS 0.36 eV (17%), r²SCAN 0.39 eV (18%). At the Si and Ge of a channel, its barriers counted from H₂ in the gas were on average 0.33 eV too low (21%), and its energies to free an H atom 0.48 eV too high (18%). Some of the measured barriers count from H₂ dissolved in the oxide, which could move that first error by 0.1 eV (6%) either way. Those are all in Si, SiGe, SiC or SiO₂, and no other material's, passivant's or step's energy was checked. r²SCAN's anharmonic X–H stretches were on average 2.6% from 12 measured ones, some of them on free surfaces. That failed our check, as it did no better between like cases than predicting no change. Against 10 measured levels of dangling bonds at Si and SiC under SiO₂, HSE06 was 0.58 eV off on average (28% of the gap). That failed our check, as it did no better between like cases than predicting no change. On Si its +1/0 levels were on average 0.31 eV too low (28%), and its 0/−1 levels 0.13 eV too high (12%). On SiC those of a C adatom over a second-layer C, which may not be the measured centre, were 2.01 eV too high (62%). Against 46 measured levels of main-group defects in bulk crystals, placed in the middle of such stacks' channels, HSE06 gave a value for 43, and was 0.13 eV off on average (7% of the gap). That missed our marks, but beat predicting no change between like cases. Against 24 measured levels of transition metals placed likewise, HSE06 was 0.18 eV off on average (13% of the gap). That passed our check. Against 9 measured levels in insulators, which are less surely assigned, HSE06 gave a value for 7, and was 0.54 eV off on average (8% of the insulator's calculated gap), mostly too low. That missed our marks, but beat predicting no change between like cases. Against 36 measured valence offsets at insulators, HSE06 was 0.73 eV off on average (36% of their size), mostly too low. That missed our marks, but beat predicting no change between like cases. HSE06's isotropic hyperfine couplings were a median of 22% from 9 measured ones. That missed our marks, but beat predicting no change between like cases. For amorphous SiO₂ on amorphous InGaZnO₄, the HSE06 barrier for holes from amorphous InGaZnO₄ into amorphous SiO₂, as a mean over its interfaces, is 0.81 eV (51%) under one laboratory's measurement."], "members": [{"member": "at a depth of 0.1 Å (O180, which was bonded to two In and one Si)", "note": "In HSE06 these two charges are never the lowest together. In HSE06's charge +3 the passivant has left the vacancy's neighbours, and bonds only to O92. The vacancy has itself moved or spread, so that charge's energies and levels include a rearrangement. In HSE06's charge +2 the passivant has left the vacancy's neighbours, and bonds only to O92. That charge's energies and levels are those of the open vacancy with the passivant beside it. In HSE06's charge +1 the passivant has left the vacancy's neighbours, and bonds only to O90. That charge's energies and levels are those of the open vacancy with the passivant beside it. This site's other passivants may count from the higher form, so their energies needn't compare with these. Bare: In HSE06's charge +2 the form given has rebonded, so that the defect left the site at which it was made, or spread into the glass. A level to a charge that stayed includes that rearrangement, which needn't be undone when the carrier returns. Bare: In r²SCAN charge +2 lies 0.30 eV lower, by its relaxation alone, once the defect has moved in another way, which isn't counted here. Bare: In charge +1 the atoms ended in different forms in HSE06 and r²SCAN, so part of their difference is one of structure. Bare: In HSE06's charge −1 and −2 the stack has rebonded well beyond the defect, and an atom over 5 Å away has moved by over 1 Å. Its energy and levels include that rearrangement. With the passivant: In HSE06 these atoms have left their sites in the clean stack, by up to 2.5 Å: in charge +3, O211 and O217. The energies and levels of such a charge include that rearrangement. With the passivant: In HSE06's charge +3, −1, −2 and −3 the stack has rebonded well beyond the defect, and an atom over 5 Å away has moved by over 1 Å. Its energy and levels include that rearrangement.", "HSE06": 4.2, "HISS": 5.0, "TASK": 2.88, "r²SCAN": 3.14}, {"member": "at a depth of 5.6 Å (O96, which was bonded to two Si)", "note": "In HSE06 these two charges are never the lowest together. In HSE06's charge +3 the passivant has left the vacancy's neighbours, and bonds only to O112. That charge's energies and levels are those of the open vacancy with the passivant beside it. In HSE06's charge +2 the passivant has left the vacancy's neighbours, and bonds only to O112. That charge's energies and levels are those of the open vacancy with the passivant beside it.", "HSE06": 1.61, "TASK": 0.76, "r²SCAN": 0.66}]}, {"quantity": "the level +2/+1 with the passivant, in eV over the valence edge of amorphous InGaZnO₄", "methods_and_checks": ["Plane-wave PAW DFT, with waves that fade out about a cutoff of 510 eV and end at 561, the one k-point (¼, ¼, ¼) and 0.01 eV of Gaussian smearing. The meta-GGA r²SCAN and the screened hybrid HSE06 each relaxed all the atoms, at a fixed lattice. The learned potential PET-MAD proposed the forms. Each defect is in its lowest held charge, and a group such as OH is whole unless a note says otherwise. A layer's band edges are calculated apart, in the same functional on a k-mesh, and lined up by the potential at its inner atoms. They are the bulk material's, and lack a thin layer's confinement, though a monolayer's are those of the lone sheet. A crystal's have r²SCAN's shift from spin–orbit coupling, which nothing else has, and a glass's lie in the tails of its bands. Against 10 measured activation energies of H₂'s reaction with dangling bonds and of the H's loss, with zero-point terms, HSE06 was 0.35 eV off on average (16% of their size). That missed our marks, but beat predicting no change between like cases. The others' mean misses were: HISS 0.36 eV (17%), r²SCAN 0.39 eV (18%). At the Si and Ge of a channel, its barriers counted from H₂ in the gas were on average 0.33 eV too low (21%), and its energies to free an H atom 0.48 eV too high (18%). Some of the measured barriers count from H₂ dissolved in the oxide, which could move that first error by 0.1 eV (6%) either way. Those are all in Si, SiGe, SiC or SiO₂, and no other material's, passivant's or step's energy was checked. r²SCAN's anharmonic X–H stretches were on average 2.6% from 12 measured ones, some of them on free surfaces. That failed our check, as it did no better between like cases than predicting no change. Against 10 measured levels of dangling bonds at Si and SiC under SiO₂, HSE06 was 0.58 eV off on average (28% of the gap). That failed our check, as it did no better between like cases than predicting no change. On Si its +1/0 levels were on average 0.31 eV too low (28%), and its 0/−1 levels 0.13 eV too high (12%). On SiC those of a C adatom over a second-layer C, which may not be the measured centre, were 2.01 eV too high (62%). Against 46 measured levels of main-group defects in bulk crystals, placed in the middle of such stacks' channels, HSE06 gave a value for 43, and was 0.13 eV off on average (7% of the gap). That missed our marks, but beat predicting no change between like cases. Against 24 measured levels of transition metals placed likewise, HSE06 was 0.18 eV off on average (13% of the gap). That passed our check. Against 9 measured levels in insulators, which are less surely assigned, HSE06 gave a value for 7, and was 0.54 eV off on average (8% of the insulator's calculated gap), mostly too low. That missed our marks, but beat predicting no change between like cases. Against 36 measured valence offsets at insulators, HSE06 was 0.73 eV off on average (36% of their size), mostly too low. That missed our marks, but beat predicting no change between like cases. HSE06's isotropic hyperfine couplings were a median of 22% from 9 measured ones. That missed our marks, but beat predicting no change between like cases. For amorphous SiO₂ on amorphous InGaZnO₄, the HSE06 barrier for holes from amorphous InGaZnO₄ into amorphous SiO₂, as a mean over its interfaces, is 0.81 eV (51%) under one laboratory's measurement."], "members": [{"member": "at a depth of 0.1 Å (O180, which was bonded to two In and one Si)", "note": "In HSE06 these two charges are never the lowest together. In HSE06's charge +3 the passivant has left the vacancy's neighbours, and bonds only to O92. The vacancy has itself moved or spread, so that charge's energies and levels include a rearrangement. In HSE06's charge +2 the passivant has left the vacancy's neighbours, and bonds only to O92. That charge's energies and levels are those of the open vacancy with the passivant beside it. In HSE06's charge +1 the passivant has left the vacancy's neighbours, and bonds only to O90. That charge's energies and levels are those of the open vacancy with the passivant beside it. This site's other passivants may count from the higher form, so their energies needn't compare with these. Bare: In HSE06's charge +2 the form given has rebonded, so that the defect left the site at which it was made, or spread into the glass. A level to a charge that stayed includes that rearrangement, which needn't be undone when the carrier returns. Bare: In r²SCAN charge +2 lies 0.30 eV lower, by its relaxation alone, once the defect has moved in another way, which isn't counted here. Bare: In charge +1 the atoms ended in different forms in HSE06 and r²SCAN, so part of their difference is one of structure. Bare: In HSE06's charge −1 and −2 the stack has rebonded well beyond the defect, and an atom over 5 Å away has moved by over 1 Å. Its energy and levels include that rearrangement. With the passivant: In HSE06 these atoms have left their sites in the clean stack, by up to 2.5 Å: in charge +3, O211 and O217. The energies and levels of such a charge include that rearrangement. With the passivant: In HSE06's charge +3, −1, −2 and −3 the stack has rebonded well beyond the defect, and an atom over 5 Å away has moved by over 1 Å. Its energy and levels include that rearrangement.", "HSE06": 0.45, "HISS": 1.05, "TASK": -0.37, "r²SCAN": -0.29}, {"member": "at a depth of 5.6 Å (O96, which was bonded to two Si)", "note": "In HSE06 these two charges are never the lowest together. In HSE06's charge +3 the passivant has left the vacancy's neighbours, and bonds only to O112. That charge's energies and levels are those of the open vacancy with the passivant beside it. In HSE06's charge +2 the passivant has left the vacancy's neighbours, and bonds only to O112. That charge's energies and levels are those of the open vacancy with the passivant beside it.", "HSE06": 1.0, "HISS": 1.59, "TASK": -0.38, "r²SCAN": -0.07}], "agreement": {"margin": 0.05, "HISS against HSE06": {"on_each_member's_sign": {"agree": 2, "disagree": 0}, "on_each_pair's_order": {"agree": 1, "disagree": 0}, "mean_difference": 0.595, "mean_absolute_difference_as_percent_of_the_mean_size": 82.1, "mean_absolute_difference_in_changes_between_members_as_percent_of_their_mean_size": 1.8}, "TASK against HSE06": {"on_each_member's_sign": {"agree": 0, "disagree": 2}, "on_each_pair's_order": {"agree": 0, "disagree": 0, "too_close_to_tell": 1}, "mean_difference": -1.1, "mean_absolute_difference_as_percent_of_the_mean_size": 151.7, "mean_absolute_difference_in_changes_between_members_as_percent_of_their_mean_size": 101.8}, "r²SCAN against HSE06": {"on_each_member's_sign": {"agree": 0, "disagree": 2}, "on_each_pair's_order": {"agree": 1, "disagree": 0}, "mean_difference": -0.905, "mean_absolute_difference_as_percent_of_the_mean_size": 124.8, "mean_absolute_difference_in_changes_between_members_as_percent_of_their_mean_size": 60.0}}}, {"quantity": "the level +1/0 with the passivant, in eV over the valence edge of amorphous InGaZnO₄", "methods_and_checks": ["Plane-wave PAW DFT, with waves that fade out about a cutoff of 510 eV and end at 561, the one k-point (¼, ¼, ¼) and 0.01 eV of Gaussian smearing. The meta-GGA r²SCAN and the screened hybrid HSE06 each relaxed all the atoms, at a fixed lattice. The learned potential PET-MAD proposed the forms. Each defect is in its lowest held charge, and a group such as OH is whole unless a note says otherwise. A layer's band edges are calculated apart, in the same functional on a k-mesh, and lined up by the potential at its inner atoms. They are the bulk material's, and lack a thin layer's confinement, though a monolayer's are those of the lone sheet. A crystal's have r²SCAN's shift from spin–orbit coupling, which nothing else has, and a glass's lie in the tails of its bands. Against 10 measured activation energies of H₂'s reaction with dangling bonds and of the H's loss, with zero-point terms, HSE06 was 0.35 eV off on average (16% of their size). That missed our marks, but beat predicting no change between like cases. The others' mean misses were: HISS 0.36 eV (17%), r²SCAN 0.39 eV (18%). At the Si and Ge of a channel, its barriers counted from H₂ in the gas were on average 0.33 eV too low (21%), and its energies to free an H atom 0.48 eV too high (18%). Some of the measured barriers count from H₂ dissolved in the oxide, which could move that first error by 0.1 eV (6%) either way. Those are all in Si, SiGe, SiC or SiO₂, and no other material's, passivant's or step's energy was checked. r²SCAN's anharmonic X–H stretches were on average 2.6% from 12 measured ones, some of them on free surfaces. That failed our check, as it did no better between like cases than predicting no change. Against 10 measured levels of dangling bonds at Si and SiC under SiO₂, HSE06 was 0.58 eV off on average (28% of the gap). That failed our check, as it did no better between like cases than predicting no change. On Si its +1/0 levels were on average 0.31 eV too low (28%), and its 0/−1 levels 0.13 eV too high (12%). On SiC those of a C adatom over a second-layer C, which may not be the measured centre, were 2.01 eV too high (62%). Against 46 measured levels of main-group defects in bulk crystals, placed in the middle of such stacks' channels, HSE06 gave a value for 43, and was 0.13 eV off on average (7% of the gap). That missed our marks, but beat predicting no change between like cases. Against 24 measured levels of transition metals placed likewise, HSE06 was 0.18 eV off on average (13% of the gap). That passed our check. Against 9 measured levels in insulators, which are less surely assigned, HSE06 gave a value for 7, and was 0.54 eV off on average (8% of the insulator's calculated gap), mostly too low. That missed our marks, but beat predicting no change between like cases. Against 36 measured valence offsets at insulators, HSE06 was 0.73 eV off on average (36% of their size), mostly too low. That missed our marks, but beat predicting no change between like cases. HSE06's isotropic hyperfine couplings were a median of 22% from 9 measured ones. That missed our marks, but beat predicting no change between like cases. For amorphous SiO₂ on amorphous InGaZnO₄, the HSE06 barrier for holes from amorphous InGaZnO₄ into amorphous SiO₂, as a mean over its interfaces, is 0.81 eV (51%) under one laboratory's measurement."], "members": [{"member": "at a depth of 0.1 Å (O180, which was bonded to two In and one Si)", "note": "In HSE06 these two charges are never the lowest together. In HSE06's charge +3 the passivant has left the vacancy's neighbours, and bonds only to O92. The vacancy has itself moved or spread, so that charge's energies and levels include a rearrangement. In HSE06's charge +2 the passivant has left the vacancy's neighbours, and bonds only to O92. That charge's energies and levels are those of the open vacancy with the passivant beside it. In HSE06's charge +1 the passivant has left the vacancy's neighbours, and bonds only to O90. That charge's energies and levels are those of the open vacancy with the passivant beside it. This site's other passivants may count from the higher form, so their energies needn't compare with these. Bare: In HSE06's charge +2 the form given has rebonded, so that the defect left the site at which it was made, or spread into the glass. A level to a charge that stayed includes that rearrangement, which needn't be undone when the carrier returns. Bare: In r²SCAN charge +2 lies 0.30 eV lower, by its relaxation alone, once the defect has moved in another way, which isn't counted here. Bare: In charge +1 the atoms ended in different forms in HSE06 and r²SCAN, so part of their difference is one of structure. Bare: In HSE06's charge −1 and −2 the stack has rebonded well beyond the defect, and an atom over 5 Å away has moved by over 1 Å. Its energy and levels include that rearrangement. With the passivant: In HSE06 these atoms have left their sites in the clean stack, by up to 2.5 Å: in charge +3, O211 and O217. The energies and levels of such a charge include that rearrangement. With the passivant: In HSE06's charge +3, −1, −2 and −3 the stack has rebonded well beyond the defect, and an atom over 5 Å away has moved by over 1 Å. Its energy and levels include that rearrangement.", "HSE06": 3.29, "HISS": 3.79, "TASK": 2.11, "r²SCAN": 2.27}, {"member": "at a depth of 5.6 Å (O96, which was bonded to two Si)", "note": "In HSE06's charge +3 the passivant has left the vacancy's neighbours, and bonds only to O112. That charge's energies and levels are those of the open vacancy with the passivant beside it. In HSE06's charge +2 the passivant has left the vacancy's neighbours, and bonds only to O112. That charge's energies and levels are those of the open vacancy with the passivant beside it.", "HSE06": 3.7, "HISS": 4.27, "TASK": 2.87, "r²SCAN": 2.77}], "agreement": {"margin": 0.05, "HISS against HSE06": {"on_each_member's_sign": {"agree": 2, "disagree": 0}, "on_each_pair's_order": {"agree": 1, "disagree": 0}, "mean_difference": 0.535, "mean_absolute_difference_as_percent_of_the_mean_size": 15.3, "mean_absolute_difference_in_changes_between_members_as_percent_of_their_mean_size": 17.1}, "TASK against HSE06": {"on_each_member's_sign": {"agree": 2, "disagree": 0}, "on_each_pair's_order": {"agree": 1, "disagree": 0}, "mean_difference": -1.01, "mean_absolute_difference_as_percent_of_the_mean_size": 28.8, "mean_absolute_difference_in_changes_between_members_as_percent_of_their_mean_size": 85.4}, "r²SCAN against HSE06": {"on_each_member's_sign": {"agree": 2, "disagree": 0}, "on_each_pair's_order": {"agree": 1, "disagree": 0}, "mean_difference": -0.975, "mean_absolute_difference_as_percent_of_the_mean_size": 27.9, "mean_absolute_difference_in_changes_between_members_as_percent_of_their_mean_size": 22.0}}}]}